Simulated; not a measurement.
{"formula": "SrCaGe3", "space_group": "Cmcm", "property": "relaxed structure and formation energy", "method": {"name": "r²SCAN", "program": "dft", "known_error": "On alloys and other crystals with few anions or none in our tests, it missed measured formation enthalpies by 0.05 eV per atom and volumes by 1.5% on average. Its competing phases and elements may have used any of our builds. Put on one zero, their energies agreed within 0.13 meV per atom in nine of ten, but about one magnetic run in fifty ended in another state."}, "notes": ["A learned potential took the relaxation's first steps, and DFT finished it. No distortion of lower symmetry was looked for, except any that an order of spins or orbitals brings, so the crystal may be unstable against one.", "The hull is built from a list of measured and predicted phases of these elements, in the same method. Most of those were relaxed by a learned potential and then loosely by DFT, which in a few left the potential's cell as it was.", "The states at the Fermi level are averaged over about 0.1 eV.", "A label such as Ge1 counts that element's sites, in the structure's order.", "The formation energy is relative to fcc Sr (ferromagnetic in r²SCAN, unlike the real metal; the moments lower that metal by about 8 meV per Sr atom), fcc Ca and diamond Ge.", "Our list of phases has no other structure of this formula, so none was compared."], "structure": {"cell": {"a": 4.564, "b": 27.65, "c": 4.047}, "sites": [["Sr", "4c", 0, 0.0767, 0.25], ["Ca", "4c", 0, 0.7959, 0.25], ["Ge", "4c", 0, 0.3724, 0.25], ["Ge", "4c", 0, 0.4736, 0.25], ["Ge", "4c", 0, 0.6842, 0.25]], "relaxed_in": "r²SCAN", "before_relaxation": {"source": "a calculated one from the Alexandria database", "space_group": "Cmcm", "cell": {"a": 4.563, "b": 27.582, "c": 4.13}, "sites": [["Sr", "4c", 0, 0.0767, 0.25], ["Ca", "4c", 0, 0.7961, 0.25], ["Ge", "4c", 0, 0.3734, 0.25], ["Ge", "4c", 0, 0.4734, 0.25], ["Ge", "4c", 0, 0.6837, 0.25]]}}, "values": {"formation_energy_eV_per_atom": -0.6, "energy_above_hull_meV_per_atom": 46, "cohesive_energy_eV_per_atom": 3.7, "band_gap_eV": 0.0, "states_at_fermi_level_per_eV_per_atom": 0.32, "unenhanced_sommerfeld_coefficient_mJ_per_K2_per_mol_of_atoms": 0.75, "density_g_per_cm3": 4.5, "volume_Å3_per_atom": 25.53, "magnetic_order": "none", "dimensions_of_bonding": 3, "is_polar": false, "nearest_neighbours_Å": {"Ge–Ge": 2.49, "Ca–Ge": 3.09, "Sr–Ge": 3.35}, "neighbours": {"Sr": "12 Ge at 3.35 to 3.75 Å", "Ca": "7 Ge (1 at 3.09, 4 at 3.10 and 2 at 3.11 Å)", "Ge1": "3 Ge (2 at 2.56 and 1 at 2.80 Å), 2 Ca at 3.11 Å and 4 Sr at 3.36 Å", "Ge2": "3 Ge (2 at 2.49 and 1 at 2.80 Å, the nearest two 108° apart) and 6 Sr (4 at 3.35 and 2 at 3.65 Å)", "Ge3": "2 Ge at 2.56 Å (105° apart), 5 Ca (1 at 3.09 and 4 at 3.10 Å) and 2 Sr at 3.75 Å"}, "shortest_distances_of_other_pairs_Å": {"Ca–Ca": 3.97}, "lowest_mixture_of_other_formulas": [{"formula": "SrGe2", "space_group": "P-3m1", "share_of_atoms": 0.6, "formation_energy_eV_per_atom": -0.572, "structure_is_from": "the Materials Project"}, {"formula": "CaGe", "space_group": "Cmcm", "share_of_atoms": 0.4, "formation_energy_eV_per_atom": -0.757, "structure_is_from": "the Materials Project"}], "energy_above_that_mixture_meV_per_atom": 46}, "notes_on_the_results": {"notes": ["The relaxed crystal is itself among the listed phases, one from Alexandria.", "No moments survive from a start with parallel spins."]}, "run_times": {"relaxation_and_ground_state": ["The learned potential PET-MAD, first guess at the structure, which DFT may not use (10 atoms): 20 s on 4 vCPUs (AMD EPYC).", "r²SCAN single point, 4 runs (10 atoms): from 12 s (48 k-points, spin-polarised) to 38 s (120 k-points, light settings) on 4 vCPUs, summing to 84 s.", "r²SCAN relaxation (10 atoms, 144 k-points, 8 steps): 16 s on 16 vCPUs (AMD EPYC).", "r²SCAN single point with band energies (10 atoms, 168 k-points, bands at 168 k-points): 45 s on 4 vCPUs (AMD EPYC).", "Together these used 14 vCPU-minutes."]}}